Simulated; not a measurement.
{"formula": "LaNiPtGa2", "space_group": "P4/nmm", "property": "surface energy and work function", "of": {"face": "(1 0 0)", "termination": "LaNiPtGa2, with LaNiPtGa2 at 2.17 Å beneath it as cut"}, "method": {"name": "r²SCAN on a slab", "program": "dft", "known_error": "In our r²SCAN tests, work functions were 0.2 eV too low on average and up to 0.7 (37 faces of 16 crystals), and five elements' mean surface energies within 21% of measurement; compounds' are untested."}, "notes": ["The slab has no spin, so any moment that Ni would take up at the face is left out.", "The surface stress is rough: in our test on one face of a metal, it went from 0.8 to 1.9 N/m with the mesh and the thickness.", "The cut breaks 14.1 La–Ga (3.34 to 3.36 Å), 9.4 La–Pt (3.30 Å), 4.7 Ga–Ga (3.07 Å), 4.7 La–Ni (3.20 Å), 4.7 Ni–Ga (2.41 Å) and 4.7 Pt–Ga (2.56 Å) bonds per nm², for the two new faces together.", "The slab is bare and stoichiometric. A learned potential (PET-OMat) chose its cut and starting positions, from which r²SCAN relaxed it, with its middle held. A reconstruction may have been missed, and no other thickness was tried.", "The values leave out spin–orbit coupling."], "values": {"surface_energy_J_per_m2": 1.24, "work_function_eV": 3.97, "tensile_surface_stress_averaged_over_directions_N_per_m": 1.1, "outer_atoms_move_out_from_slab_middle_A": {"La": -0.23, "Ni": -0.33, "Pt": -0.06, "Ga": 0.1}}, "structure": {"origin_choice": 2, "cell": {"a": 4.348, "c": 9.801}, "sites": [["La", "2c", 0.25, 0.25, 0.2393], ["Ni", "2a", 0.75, 0.25, 0], ["Pt", "2c", 0.25, 0.25, 0.6375], ["Ga", "2b", 0.75, 0.25, 0.5], ["Ga", "2c", 0.25, 0.25, 0.8949]], "relaxed_in": "r²SCAN", "starting_structure": "a calculated one from the Open Quantum Materials Database", "slab": {"atoms": 30, "thickness_A": 13.0, "surface_cell": {"a": 4.35, "b": 9.8, "gamma": 90.0}}}, "ground_state": {"method": "r²SCAN", "program": "dft", "energy_above_hull_meV_per_atom": 8, "magnetic_order": "none"}, "run_times": {"this_property": ["The learned potential PET-OMat, first guess at the structure, which DFT may not use (10 atoms): 11 s on 4 vCPUs (Intel Xeon).", "The learned potential PET-OMat, screening and relaxations of candidate slabs, 3 runs (at most 112 atoms): from 56 s (1 face) to 5.8 min (13 faces) on 16 vCPUs, summing to 7.8 min.", "r²SCAN relaxation in a fixed cell, 4 runs (cell with vacuum): from 33 s (20 atoms, 81 k-points, 4 steps) to 2.5 min (40 atoms, 27 k-points, 5 steps) on 16 vCPUs (Intel Xeon), summing to 5.0 min.", "r²SCAN single point, 8 runs: from 19 s (10 atoms, 1,183 k-points) to 69 s (40 atoms, 52 k-points, cell with vacuum) on 16 vCPUs (Intel Xeon), summing to 5.3 min.", "Together these used 4.9 vCPU-hours.", "These runs were for 4 cuts of its faces together."]}}